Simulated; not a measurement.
{"film": "amorphous In–Ga–Zn oxide (In:Ga:Zn = 2:1:2)", "defect": "an oxygen vacancy", "method": "Plane-wave PAW DFT in VASP 6.6.1, with the potentials In_d, Ga_d_GW, Zn, O and H, at 450 eV, in a periodic amorphous cell of about 72 metal atoms, made self-consistent at the one k-point (¼, ¼, ¼). Each run begins with a rough one in PBEsol, which in a charged cell gives a BRMIX warning, as it starts from neutral atoms. Every run is a single point at a structure that r²SCAN relaxed in our DFT code, in a cell that a learned potential had quenched. A defect's structure is a minimum from a search about one site. It needn't be the lowest there, nor its charge the stable one. The cell has one defect for about 100 O, and a uniform background cancels any charge. Its O are matched to the perfect film's by the least movement, which also names any vacant site, and a distance from the defect is from the nearest of that site and its H. r²SCAN and LAK are meta-GGAs, and HSE06 is a screened hybrid. A quadrupole coupling, as NMR sees it, is C_Q = eQV_zz/h, where V_zz is the largest principal value in size of the electric field gradient at the nucleus, with the atoms at rest and no spin. η is that tensor's asymmetry, from 0 to 1, and near 1 the sign of C_Q means little. Q is 2.85783 for ²H, −25.58 for ¹⁷O, 772 for ¹¹⁵In, 107 for ⁷¹Ga and 122 for ⁶⁷Zn, in mb (Pyykkö, Mol. Phys. 116, 1328, 2018), the last good to 8%. The cores are frozen, so their polarisation is left out. The atoms described are any H, any hydroxyl's O, the nearest metal to any H on metal and, where electrons are trapped, the nearby metal or pair of metals whose spheres gain most s electrons in r²SCAN. Beside an H, those must also match the metals that hold the electrons in our DFT code. If that leaves no O or no metal, the most changed one is added, which is that within 4 Å whose 1s level the defect moves most, up or down. In, Ga and Zn count as bonded to O within 2.65, 2.35 and 2.5 Å, and to H within 2.45, 2.2 and 2.25, and H to O within 1.3.", "film's_making": "The film is modelled by 7 cubic, periodic and stoichiometric cells of 161 atoms, with no surface and no hydrogen of their own. A learned potential cooled each from a melt, at 10 K/ps from 1,900 to 700 K, at no pressure. 1 more of this film's cells was dropped for beginning to crystallise. r²SCAN relaxed the cells to zero pressure, though a cube keeps a shear stress of about 1 GPa, and aged them: it put a vacancy (neutral, and +2) or a proton at each O, or a hydride beside each metal atom, relaxed, undid that and relaxed again, and kept any form that was over 0.04 eV lower with no O–O or metal–metal bond. A wider search can still find lower ones. A sputtered or ALD film isn't made so, and its structure may differ.", "known_errors": "Against PySCF's r²SCAN with all electrons in 11 small molecules, the gradients at In, Ga and Zn were on average 10 to 12% too small with the usual potentials, and 2 to 4% with semicore ones, which free the next s and p shells. With either they were about 4% too small at O, and 3% too large at H. In four cells of amorphous InGaZnO₄, semicore potentials raised In's by 10%, Ga's by 9% and Zn's by 4%. No value here is corrected for that. In five defects' cells with the usual potentials, a cutoff of 600 eV or four k-points moved an element's in r²SCAN by under 1% on average. No larger cell was tried, and no second code has repeated a film.", "lab_check": "Against seven measured couplings of Zn, Ga and O in crystalline oxides and hydroxides, r²SCAN's median miss was 20%, which misses our bar of 15%, LAK's 20% and HSE06's 18%. r²SCAN's were 20 to 26% too small at three Ga, 43% at the one Zn, and up to 17% too large at three O. With semicore potentials, which we tried afterwards, its median miss was 18%. We found none at In or H, or in a film.", "series": "Quadrupole couplings: oxygen vacancies in amorphous In–Ga–Zn oxide (In:Ga:Zn = 2:1:2)", "cell": {"name": "cell 5, site 159", "atoms_with_no_defect": "In28 Ga14 Zn28 O91", "side_Å": 12.76, "film's_density_g/cm³": 6.03}, "charge": "0", "metals_about_the_vacant_site_in_the_perfect_film": "GaZn3", "atoms_within_4_Å_of_the_defect_or_described_below,_by_their_numbers_in_this_cell,_xyz_in_Å": "the vacant site: 0.00 0.00 0.00; Zn 64: -0.22 -0.27 1.10; Ga 29: -1.02 -1.26 -1.00; Zn 49: -1.48 1.55 -0.79; O 95: 1.68 0.36 1.55; Zn 55: 2.59 -0.25 -0.05; O 120: -2.27 -0.28 1.65; O 75: -2.07 0.09 -1.94; O 100: 1.05 0.72 -2.74; O 117: -0.22 -1.62 -2.67; O 96: -0.23 2.92 -1.09; O 110: -0.12 -1.42 2.82; O 89: 0.73 -3.16 -0.02; O 144: 2.95 1.77 -0.40; O 146: -2.49 -2.39 -0.65; Zn 62: 0.90 -2.93 1.83; O 94: 2.89 -1.59 -1.40; In 17: 1.69 2.51 -1.93; Zn 56: 1.83 -1.16 -2.98; In 24: -0.77 0.34 -3.66; Zn 43: 1.75 -0.56 3.32; O 99: -3.24 1.98 -0.21; In 8: 2.87 2.16 1.67", "about_this_form": ["In r²SCAN this form's highest filled level lies 0.3 to 0.7 eV under the conduction edge. "], "nuclei": [{"nucleus": "¹⁷O of atom 110", "is": "the most changed O within 4 Å", "neighbours_(and_how_many_O_each_metal_has)": "Ga at 1.89 Å (5 O), Zn at 2.07 Å (3 O), Zn at 2.07 Å (4 O), Zn at 2.12 Å (5 O), Zn at 2.32 Å (4 O)", "from_the_defect_Å": 3.16, "in_the_perfect_film": "Ga at 1.91 Å (5 O), Zn at 1.97 Å (4 O), Zn at 2.01 Å (5 O), Zn at 2.06 Å (4 O)", "moved_from_there_Å": 0.15, "in_the_perfect_film_in_r²SCAN": {"C_Q_MHz": 3.14, "η": 1.0}, "C_Q_MHz": {"r²SCAN": -2.91, "LAK": -2.78, "HSE06": -3.03}, "η": {"r²SCAN": 0.67, "LAK": 0.65, "HSE06": 0.68}}, {"nucleus": "⁶⁷Zn of atom 64", "is": "a metal with a share of the trapped electrons", "neighbours": "O at 2.05, 2.07 and 2.13 Å; nearest metal Ga at 2.46 Å", "from_the_defect_Å": 1.16, "in_the_perfect_film": "O at 2.01, 2.02, 2.03, 2.05 and 2.40 Å; nearest metal Ga at 2.79 Å", "moved_from_there_Å": 1.08, "s_electrons_gained_in_r²SCAN": 0.12, "in_the_perfect_film_in_r²SCAN": {"C_Q_MHz": 16.9, "η": 0.83}, "C_Q_MHz": {"r²SCAN": 31.0, "LAK": 31.9, "HSE06": 32.1}, "η": {"r²SCAN": 0.32, "LAK": 0.34, "HSE06": 0.36}}, {"nucleus": "⁷¹Ga of atom 29", "is": "a metal with a share of the trapped electrons", "neighbours": "O at 1.88, 1.89 and 1.95 Å; nearest metal Zn at 2.46 Å", "from_the_defect_Å": 1.91, "in_the_perfect_film": "O at 1.86, 1.88, 1.90, 1.98 and 2.33 Å; nearest metal Zn at 2.85 Å", "moved_from_there_Å": 0.15, "s_electrons_gained_in_r²SCAN": 0.12, "in_the_perfect_film_in_r²SCAN": {"C_Q_MHz": 15.4, "η": 0.93}, "C_Q_MHz": {"r²SCAN": 18.5, "LAK": 19.5, "HSE06": 19.7}, "η": {"r²SCAN": 0.65, "LAK": 0.73, "HSE06": 0.69}}], "other_atoms_within_4_Å": {"columns": "the atom (and its neighbours), its distance from the defect in Å, C_Q in MHz in the perfect film in r²SCAN, the same here in r²SCAN, LAK and HSE06, and η here in r²SCAN", "rows": ["Zn 49 (3 O, was 4 O) 2.29 24.9 39.6 40.1 40.0 0.52", "O 95 (InZn3) 2.31 2.02 2.33 2.12 2.46 0.73", "Zn 55 (4 O) 2.60 -20.4 -31.5 -32.0 -33.3 0.26", "O 120 (In2GaZn) 2.82 2.45 1.84 1.77 1.99 0.92", "O 75 (InGaZn2) 2.84 2.39 -2.73 -2.61 -2.65 0.85", "O 100 (In2Zn2) 3.02 3.17 3.59 3.40 3.73 0.60", "O 117 (InGaZn2) 3.13 -2.57 -2.65 -2.58 -2.67 0.85", "O 96 (InZn2, was InZn3) 3.13 2.92 4.28 3.89 4.50 0.34", "O 89 (InZn2, was InGaZn2) 3.25 1.88 -2.55 -2.39 -2.75 0.63", "O 144 (In3Zn) 3.47 -2.58 -1.99 -1.79 -2.18 0.61", "O 146 (InGaZn) 3.51 5.83 5.37 5.01 5.56 0.39", "Zn 62 (4 O) 3.57 -18.3 22.5 -22.8 -23.6 1.00", "O 94 (Zn4) 3.59 -1.98 -1.91 -1.97 -1.87 0.65", "In 17 (5 O) 3.59 126 163 161 173 0.52", "Zn 56 (5 O) 3.69 -6.1 4.0 4.1 4.2 0.30", "In 24 (6 O) 3.76 197 221 219 233 0.17", "Zn 43 (5 O, was 4 O) 3.79 19.2 20.6 21.0 20.7 0.51", "O 99 (In2Zn2) 3.80 -1.57 -1.26 -1.21 -1.29 0.83", "In 8 (5 O) 3.96 -206 -293 -291 -309 0.42"]}, "run_times": ["r²SCAN ground state, with core levels and field gradients, in VASP, 2 runs (160 to 161 atoms): 564 to 667 s each on 16 vCPUs (AMD EPYC).", "LAK ground state, with core levels and field gradients, in VASP (160 atoms): 649 s on 16 vCPUs (Intel Xeon).", "HSE06 ground state, with core levels and field gradients, in VASP (160 atoms): 2,897 s on 16 vCPUs (Intel Xeon)."]}